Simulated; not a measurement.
{"formula": "BaPtGe2Si", "space_group": "I4mm", "property": "electric field gradients and quadrupole couplings", "method": {"name": "r²SCAN", "program": "dft", "known_error": "These runs use's own PAW data, which differ from the ground state's."}, "notes": ["The gradients are for atoms at rest. Vzz is the tensor's principal value of largest size. A coupling is the size of eQVzz/h, for the isotope's tabulated quadrupole moment Q (Stone, IAEA, INDC(NDS)-0833, 2021).", "Spin–orbit coupling is left out, which can move the gradients at and beside Pt. In our tests it moved some heavy elements' by next to nothing, and Bi's in Bi₂Se₃ by over half.", "We haven't compared a gradient at Pt with measurement, so the known error doesn't cover it."], "caution": "Some of these results are doubtful; see the notes after them.", "values": {"sites": {"Ba": {"Vzz_1e21_V_per_m2": 4.13, "asymmetry": 0.0, "isotope": "137Ba", "quadrupole_coupling_size_MHz": 23.6, "highest_NQR_line_MHz": 11.8}, "Pt": {"Vzz_1e21_V_per_m2": -10.6, "asymmetry": 0.0, "Vzz_axis": "along c (towards a neighbouring Si)"}, "Ge": {"Vzz_1e21_V_per_m2": 10.4, "asymmetry": 0.58, "isotope": "73Ge", "quadrupole_coupling_size_MHz": 49.5, "highest_NQR_line_MHz": 8.01}, "Si": {"Vzz_1e21_V_per_m2": -2.98, "asymmetry": 0.0}}}, "structure": {"cell": {"a": 4.554, "c": 10.095}, "sites": [["Ba", "2a", 0, 0, 0], ["Pt", "2a", 0, 0, 0.3597], ["Ge", "4b", 0, 0.5, 0.2445], ["Si", "2a", 0, 0, 0.6015]], "relaxed_in": "r²SCAN", "starting_structure": "a calculated one from the Open Quantum Materials Database"}, "ground_state": {"method": "r²SCAN", "program": "dft", "energy_above_hull_meV_per_atom": 54, "magnetic_order": "none"}, "notes_on_the_results": {"notes": ["By Löwdin's projections in the DFT code, Pt's d orbitals hold 8.94 electrons, and dxy + dx²−y² − (dxz + dyz)/2 − dz² is −0.05, with z along the axis of Vzz. These counts move charge from anions to cations, so they compare only between sites with like neighbours, and to about 0.03 electron. A positive imbalance makes Vzz more positive, but uneven p orbitals, which aren't counted, often outweigh it.", "The gradient at Pt is what is left of large parts that cancel.", "At Ba, Ge and Si, a coarser mesh of k-points may change the gradient by up to a quarter, or by 0.04 × 10²¹ V/m² where it is small."]}, "run_times": {"this_property": ["r²SCAN single point with electric field gradients (5 atoms, 3,888 k-points): 93 s on 4 vCPUs (Intel Xeon).", "r²SCAN single point with electric field gradients on a coarser k-mesh as a check (5 atoms, 2,025 k-points): 61 s on 4 vCPUs (Intel Xeon).", "r²SCAN single point (5 atoms, 864 k-points): 16 s on 4 vCPUs (AMD EPYC).", "Together these used 11 vCPU-minutes."]}}